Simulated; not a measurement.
{"formula": "Ta5Nb2Co6", "space_group": "R-3m", "property": "relaxed structure and formation energy", "method": {"name": "r²SCAN", "program": "dft", "known_error": "On magnetic metals in our tests, it missed measured formation enthalpies by 0.08 eV per atom and volumes by 2% on average. Its competing phases and elements may have used any of our builds. Put on one zero, their energies agreed within 0.13 meV per atom in nine of ten, but about one magnetic run in fifty ended in another state."}, "notes": ["A learned potential took the relaxation's first steps, and DFT finished it. No distortion of lower symmetry was looked for, except any that an order of spins or orbitals brings, so the crystal may be unstable against one.", "The values with spin–orbit coupling rest on a further run, with no atom moved and the spins started along c. All the others leave it out.", "The hull is built from a list of measured and predicted phases of these elements, in the same method. Most of those were relaxed by a learned potential and then loosely by DFT, which in a few left the potential's cell as it was.", "In our tests the cohesive energies of 22 transition metals missed by 0.4 eV per atom on average, and a compound carries its elements' errors in proportion.", "The states at the Fermi level are averaged over about 0.1 eV.", "A label such as Ta1 counts that element's sites, in the structure's order.", "The formation energy is relative to bcc Ta, bcc Nb and ferromagnetic fcc Co (lower in r²SCAN than its usual form).", "r²SCAN puts the magnetic metals Cr, Fe and Co too low in energy beside many of their compounds, so one that has been made can seem unstable, most of all where that element is among its competing phases. In our tests, the formation energies of CoSb, Co₂P, Zr₂Co, HfCo₂, FeGe, FeSi and Cr₃Si lay about 0.1 to 0.2 eV per atom above measured ones, but those of Pt's alloys with Cr or Fe (CrPt₃, FePt, FePt₃ and Fe₃Pt) lay about as far below."], "caution": "Some of these results are doubtful; see the notes after them.", "values": {"formation_energy_eV_per_atom": -0.134, "energy_above_hull_meV_per_atom": 47, "cohesive_energy_eV_per_atom": 6.37, "band_gap_eV": 0.0, "states_at_fermi_level_per_eV_per_atom": 0.99, "unenhanced_sommerfeld_coefficient_mJ_per_K2_per_mol_of_atoms": 2.33, "density_g_per_cm3": 13.02, "volume_Å3_per_atom": 14.17, "magnetic_order": "antiferromagnetic", "kind_of_order_is_decided_in_this_method": false, "net_moment_μB_per_formula_unit": 0.0, "formation_energy_with_spin_orbit_eV_per_atom": -0.14, "band_gap_with_spin_orbit_eV": 0.0, "states_at_fermi_level_with_spin_orbit_per_eV_per_atom": 1.0, "dimensions_of_bonding": 3, "is_polar": false, "nearest_neighbours_Å": {"Co–Co": 2.41, "Ta–Co": 2.5, "Nb–Nb": 2.54, "Ta–Nb": 2.71}, "neighbours": {"Ta1": "6 Co at 2.50 Å and 6 Ta at 2.89 Å [icosahedron]", "Ta2": "6 Co (3 at 2.70 and 3 at 2.71 Å), 3 Ta at 2.87 Å and 6 Nb (3 at 3.12 and 3 at 3.15 Å)", "Ta3": "1 Nb at 2.71 Å, 9 Co (3 at 2.74 and 6 at 3.00 Å) and 6 Ta (3 at 2.89 and 3 at 2.95 Å)", "Nb": "1 Nb at 2.54 Å, 6 Co at 2.69 Å and 7 Ta (1 at 2.71, 3 at 3.12 and 3 at 3.15 Å)", "Co": "4 Co (2 at 2.41 and 2 at 2.55 Å), 6 Ta at 2.50 to 3.00 Å and 2 Nb at 2.69 Å [icosahedron]"}, "lowest_mixture_of_other_formulas": [{"formula": "TaCo", "space_group": "Pm-3m", "share_of_atoms": 0.769, "formation_energy_eV_per_atom": -0.207, "structure_is_from": "the Materials Project"}, {"formula": "Nb2Co", "space_group": "I4/mcm", "share_of_atoms": 0.231, "formation_energy_eV_per_atom": -0.094, "structure_is_by_analogy": true}], "energy_above_that_mixture_meV_per_atom": 47}, "structure": {"cell": {"a": 4.965, "c": 25.887}, "sites": [["Ta", "3a", 0, 0, 0], ["Ta", "6c", 0, 0, 0.1656], ["Ta", "6c", 0, 0, 0.3464], ["Nb", "6c", 0, 0, 0.451], ["Co", "18h", 0.1618, 0.8382, 0.7446]], "relaxed_in": "r²SCAN", "before_relaxation": {"source": "a calculated one from the Open Quantum Materials Database", "space_group": "R-3m", "cell": {"a": 4.972, "c": 26.044}, "sites": [["Ta", "3a", 0, 0, 0], ["Ta", "6c", 0, 0, 0.1663], ["Ta", "6c", 0, 0, 0.3462], ["Nb", "6c", 0, 0, 0.4508], ["Co", "18h", 0.1627, 0.8373, 0.7449]]}}, "notes_on_the_results": {"notes": ["Another structure of this formula, one from OQMD in space group R-3m too, lies 5 meV per atom below the crystal, which counts as a tie, and has nearly the same volume.", "The magnetic order is undecided, since the lowest states are too close to rank with confidence. DFT often gives a metal weak moments that the real one lacks, so this one's may not be real.", "In its magnetic order, a distortion strains the crystal by up to 0.2%, which is averaged out in the structure that is given."]}, "run_times": {"relaxation_and_ground_state": ["The learned potential PET-OMat, first guess at the structure, which DFT may not use (13 atoms): 13 s on 4 vCPUs (Intel Xeon).", "r²SCAN single point, 6 runs (13 atoms): from 11 s (196 k-points, light settings) to 41 s (196 k-points, spin-polarised, light settings) on 4 vCPUs, summing to 2.1 min.", "r²SCAN single point, 11 runs (spin-polarised): from 8 s (13 atoms, 196 k-points, light settings) to 60 s (26 atoms, 250 k-points) on 16 vCPUs, summing to 5.7 min.", "r²SCAN relaxation, 6 runs (spin-polarised): from 18 s (13 atoms, 256 k-points, 5 steps) to 1.8 min (26 atoms, 120 k-points, 6 steps) on 16 vCPUs, summing to 4.0 min.", "r²SCAN single point (13 atoms, 50 k-points, spin-polarised): 1.7 min on 4 vCPUs (Intel Xeon).", "r²SCAN single point with band energies (26 atoms, 250 k-points, bands at 192 k-points, spin-polarised): 2.8 min on 16 vCPUs (AMD EPYC).", "r²SCAN single point with density of states (26 atoms, 54 k-points, 432-point k-mesh for the density of states, spin-polarised): 71 s on 16 vCPUs (AMD EPYC).", "r²SCAN+SOC single point with density of states (26 atoms, 54 k-points, 432-point k-mesh for the density of states): 4.0 min on 16 vCPUs (AMD EPYC).", "Together these used 5.0 vCPU-hours."]}}